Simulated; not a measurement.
{"title": "First ligand exchange, on hydroxylated monoclinic HfO₂(-111), with 2.3 terminal OH, 2.3 bridging OH and 2.3 H₂O per nm²: SiH₃(NiPr₂) binds at O–H and loses NiPr₂ as HNiPr₂", "sort": "first ligand exchange", "process": "Steps of this sort occur in a precursor's half-cycle of atomic layer deposition. These molecules and this surface are one of many combinations that were calculated for comparison, and need not be a working process.", "equation": "O–H* + SiH₃(NiPr₂) → O–SiH₃* + HNiPr₂", "notation": "A star marks what is bound to the surface. NiPr₂ is diisopropylamido.", "surface": "hydroxylated monoclinic HfO₂(-111), with 2.3 terminal OH, 2.3 bridging OH and 2.3 H₂O per nm²", "molecules": ["SiH₃(NiPr₂), (diisopropylamino)silane (DIPAS)", "HNiPr₂, diisopropylamine"], "series": [{"series": "on several surfaces: SiH₃(NiPr₂) binds at X–H and loses NiPr₂ as HNiPr₂", "what_changes": "the surface", "here": "hydroxylated monoclinic HfO₂(-111), with 2.3 terminal OH, 2.3 bridging OH and 2.3 H₂O per nm²"}], "method": {"slab": "The slab was cut from the bulk crystal, with 3 trilayers, of which the lowest is held. Water was partly split on it, at places that were sought with the learned potential PET-MAD and ranked in r²SCAN+rVV10. Its back has the same ending, which is held too. The cell has r²SCAN+rVV10's own lattice constants. For this record DFT relaxed all but the 54 held atoms of the slab's 144 (Hf₃₆H₂₄O₈₄), in a periodic cell of 11.87 by 12.09 Å at 114° (1.31 nm²) that is 30 Å high.", "dft": "Plane-wave PAW DFT in our DFT code, with a cutoff of 540 eV (around which the plane waves fade out), the Γ point alone, Gaussian smearing of 0.01 eV and a dipole correction. Each gas is one molecule in a box, at the same cutoff. Structures were converged on r²SCAN+rVV10's own forces, to 0.03 eV/Å unless a doubt says otherwise, by our optimiser, in which a learned potential only chooses the next point. Each energy is then a single point with a search for lower electronic states, magnetic ones included. The values in HSE06-D3(BJ), rev-vdW-DF2, RPBE and ωB97M-V are such single points on r²SCAN+rVV10's structures, and not those methods' own minima or saddles. RPBE has no dispersion term, so can put a state that dispersion binds, as it does a large adsorbed molecule, far too high.", "search": "Paths were searched with the potential PET-MAD (PET-MAD-S 1.6, learned from r²SCAN without spin), with D3(BJ) added. From 10 choices of reacting atoms it relaxed 224 poses with the bonds half made, tried to climb from 32 of them to saddles, and drove the bonds from 20 other starts, and found 25 paths, repeats included. The choices were of these sorts: at an OH₂ bonded to one Hf, with that group's own hydrogen; at an OH bonded to one Hf, with that group's own hydrogen; at an OH bonded to two Hf, with that group's own hydrogen; at an OH₂ bonded to one Hf, with the proton of a neighbour, an OH bonded to one Hf; at an OH bonded to two Hf, with the proton of a neighbour, an OH bonded to one Hf; at an OH₂ bonded to one Hf, with the proton of a neighbour, an OH bonded to two Hf; at an OH bonded to one Hf, with the proton of a neighbour, an OH₂ bonded to one Hf; at an OH bonded to one Hf, with the proton of a neighbour, an OH bonded to two Hf. A second learned potential made 188 further searches for saddles and relaxed 200 poses of the adsorbed gas. 7 of the lowest paths were then tried in DFT. The record gives one that runs downhill from the gas if there is one, and otherwise the lowest, preferring those without side reactions. Each saddle has a negative curvature in DFT, and was followed down on both sides. A lower path, or another reaction altogether, may exist. Any barrier between the gas and the path's start wasn't searched for in DFT.", "zero_point_terms": "They are harmonic, from the vibrations of 13 atoms at and around the reacting bonds, with all the others held. Each is for r²SCAN+rVV10's own states, and needn't suit a method whose value is between others. None is given for a value whose free molecule isn't wholly among those atoms. ", "warnings": "The optimiser's points go through the program's interface for dynamics, which can warn of a trajectory's energy whenever the search jumps to an unrelated structure. A real change of electronic state at a given structure shows against its single point, and is then listed as a doubt."}, "known_errors": ["This sort of step missed our check against measurements. Against 4 measured apparent activation energies, of silanes with silica's OH and of water with Al–CH₃, with zero-point terms added, r²SCAN+rVV10 was off by 0.27 eV on average (31% of their mean size), and too low in 2. On the same structures the error was 0.26 eV (30%) in HSE06-D3(BJ), 0.28 eV (33%) in rev-vdW-DF2, 0.48 eV (56%) in RPBE. Of 5 differences over 0.3 eV between those cases, r²SCAN+rVV10 had the right sign in 3, and was off by 0.45 eV (55%) on average. One reference was measured in supercritical CO₂, and one is our slope through two measured rates. No barrier of a metal precursor, or on a nitride, was checked. As a rough test of energies, one molecule's ligand exchanges in r²SCAN+rVV10 released this share of a whole cycle's measured heat, which includes the film's condensation: 72% for Al₂O₃.", "In 97 random steps of this kind, searched with one potential, a second search with twice the tries found a path more than 0.1 eV lower, or one with no barrier, in 16, where barriers averaged 0.9 eV. Three slower ones hadn't ended, and neither search can find a mechanism that wasn't among its routes.", "On our structures, mostly of non-metals, VASP's single points repeated 133 of r²SCAN+rVV10's barriers to 0.008 eV on average (1% of their mean size), and 159 reaction energies to 0.012 eV (1%). A finer k-mesh moved such values by under 0.01 eV on average (under 1%), and by 0.17 eV at most.", "Energies are electronic ones, extrapolated to no smearing, with no zero-point, thermal or entropy terms and no spin–orbit coupling. They hold for this slab and coverage, and the slab's size wasn't varied for this case."], "doubts": ["Some of these results are doubtful; see the notes after them."], "reacting_bonds": {"site_and_mechanism": "at an OH bonded to two Hf, with that group's own hydrogen", "bonds_to_form": ["H128–N152", "Si145–O124"], "bonds_to_break": ["O124–H128"], "bonds_free_to_break_or_stay": ["Si145–N152"]}, "outcome": "One saddle was found on the path. The path's largest rise is from the path's end to the products apart.", "values": [{"quantity": "barrier", "definition": "The energy of the saddle less that of the adsorbed complex. The path itself starts 0.16 eV above the latter, and no barrier between those two was calculated.", "eV": {"r²SCAN+rVV10": 0.24, "HSE06-D3(BJ)": 0.18, "rev-vdW-DF2": 0.41, "RPBE": 1.23, "ωB97M-V": 0.44}, "agreement": "The slab's 4 methods with dispersion span 0.26 eV, or 108% of r²SCAN+rVV10's value.", "zero_point_term_to_add_eV": {"r²SCAN+rVV10": -0.06}}, {"quantity": "saddle's energy from the gas", "definition": "The energy of the saddle less that of the reactants apart. It's negative where the saddle lies below the gas's level.", "eV": {"r²SCAN+rVV10": -0.53, "HSE06-D3(BJ)": -0.68, "rev-vdW-DF2": -0.17, "RPBE": 1.73, "ωB97M-V": -0.35}, "agreement": "The slab's 4 methods with dispersion agree on the sign, and span 0.51 eV, or 96% of r²SCAN+rVV10's value. RPBE, without dispersion, has the opposite sign to r²SCAN+rVV10."}, {"quantity": "reverse barrier", "definition": "The energy of the saddle less that of the path's end.", "eV": {"r²SCAN+rVV10": 0.78, "HSE06-D3(BJ)": 0.81, "rev-vdW-DF2": 0.76, "RPBE": 0.97, "ωB97M-V": 0.87}, "agreement": "The slab's 4 methods with dispersion span 0.11 eV, or 14% of r²SCAN+rVV10's value.", "zero_point_term_to_add_eV": {"r²SCAN+rVV10": -0.17}}, {"quantity": "largest rise", "definition": "Each method's own largest rise from one state to a later one, between the reactants and the products, among the states that it calculated. In r²SCAN+rVV10 it's from the path's end to the products apart.", "eV": {"r²SCAN+rVV10": 0.94, "HSE06-D3(BJ)": 1.05, "rev-vdW-DF2": 0.87, "RPBE": 1.73, "ωB97M-V": 1.01}, "agreement": "The slab's 4 methods with dispersion span 0.18 eV, or 19% of r²SCAN+rVV10's value."}, {"quantity": "adsorption energy", "definition": "The energy of the adsorbed complex less that of the reactants apart. It's negative where the gas binds, before it reacts. Only places near the reacting sites were searched.", "eV": {"r²SCAN+rVV10": -0.76, "HSE06-D3(BJ)": -0.86, "rev-vdW-DF2": -0.58, "RPBE": 0.5, "ωB97M-V": -0.8}, "agreement": "The slab's 4 methods with dispersion agree on the sign, and span 0.28 eV, or 37% of r²SCAN+rVV10's value. RPBE, without dispersion, has the opposite sign to r²SCAN+rVV10."}, {"quantity": "reaction energy", "definition": "The energy of the products apart less that of the reactants apart. It's negative where the step releases energy. The surface after was relaxed from this path's end, and may not be in its lowest form.", "eV": {"r²SCAN+rVV10": -0.37, "HSE06-D3(BJ)": -0.45, "rev-vdW-DF2": -0.06, "RPBE": 0.49, "ωB97M-V": -0.21}, "agreement": "The slab's 4 methods with dispersion agree on the sign, and span 0.39 eV, or 105% of r²SCAN+rVV10's value. RPBE, without dispersion, has the opposite sign to r²SCAN+rVV10."}, {"quantity": "reaction energy to the lowest product found", "definition": "The same equation's energy, to the lowest product of a separate search over sites and conformers, which a learned potential proposed and DFT relaxed. No path to that product was calculated. This case's series take this value. Its route or site, before it relaxed: at an OH bonded to one Hf, with that group's own hydrogen. In it O130 is bonded to Si145 and Hf103; Si145 is bonded to H146, H147, H148 and O130.", "eV": {"r²SCAN+rVV10": -1.01, "HSE06-D3(BJ)": -1.04, "rev-vdW-DF2": -0.86, "RPBE": -0.59, "ωB97M-V": -0.98}, "agreement": "The slab's 4 methods with dispersion agree on the sign, and span 0.18 eV, or 18% of r²SCAN+rVV10's value. RPBE, without dispersion, has the same sign as r²SCAN+rVV10."}, {"quantity": "reaction energy before anything leaves", "definition": "The energy of the path's end less that of the reactants apart.", "eV": {"r²SCAN+rVV10": -1.31, "HSE06-D3(BJ)": -1.49, "rev-vdW-DF2": -0.93, "RPBE": 0.77, "ωB97M-V": -1.22}, "agreement": "The slab's 4 methods with dispersion agree on the sign, and span 0.56 eV, or 43% of r²SCAN+rVV10's value. RPBE, without dispersion, has the opposite sign to r²SCAN+rVV10."}, {"quantity": "desorption energy of what leaves", "definition": "The energy of the products apart less that of the path's end. It includes the surface's relaxation afterwards, and no barrier to it was searched for.", "eV": {"r²SCAN+rVV10": 0.94, "HSE06-D3(BJ)": 1.05, "rev-vdW-DF2": 0.87, "RPBE": -0.28, "ωB97M-V": 1.01}, "agreement": "The slab's 4 methods with dispersion agree on the sign, and span 0.18 eV, or 19% of r²SCAN+rVV10's value. RPBE, without dispersion, has the opposite sign to r²SCAN+rVV10."}], "rate_constants": {"about": "log₁₀ of rates in s⁻¹ over one saddle at one site, by harmonic transition-state theory. Each takes its method's energies, and r²SCAN+rVV10's quantum vibrations of the atoms that the zero-point terms cover, with those under 50 cm⁻¹ raised to that. The spread is that of the methods with dispersion. It isn't the whole error, since tunnelling, other paths, anharmonic motion and the other atoms' entropy are left out. None is given where a barrier is too low for the theory, or from a molecule that the method binds by under 3kT. They haven't been checked against measurements, and aren't rates of growth or etching.", "tables": [{"of": "From the adsorbed complex over the saddle. The molecule can desorb instead, so this doesn't rank gases by how readily they react. The products lie above this saddle, so the whole step can be far slower. ", "rates": [{"celsius": 100, "log10_per_second": {"r²SCAN+rVV10": 9.7, "HSE06-D3(BJ)": 10.5, "rev-vdW-DF2": 7.4, "RPBE": null, "ωB97M-V": 6.9}, "spread_in_decades": 3.6}, {"celsius": 200, "log10_per_second": {"r²SCAN+rVV10": 10.1, "HSE06-D3(BJ)": 10.8, "rev-vdW-DF2": 8.3, "RPBE": null, "ωB97M-V": 7.9}, "spread_in_decades": 2.9}, {"celsius": 300, "log10_per_second": {"r²SCAN+rVV10": 10.4, "HSE06-D3(BJ)": 10.9, "rev-vdW-DF2": 8.9, "RPBE": null, "ωB97M-V": 8.6}, "spread_in_decades": 2.3}, {"celsius": 400, "log10_per_second": {"r²SCAN+rVV10": 10.6, "HSE06-D3(BJ)": 11.0, "rev-vdW-DF2": 9.3, "RPBE": null, "ωB97M-V": 9.0}, "spread_in_decades": 2.0}]}, {"of": "Backwards from the path's end over the saddle. The molecule can desorb instead, so this doesn't rank gases by how readily they react.", "rates": [{"celsius": 100, "log10_per_second": {"r²SCAN+rVV10": 4.6, "HSE06-D3(BJ)": 4.2, "rev-vdW-DF2": 5.0, "RPBE": null, "ωB97M-V": 3.4}, "spread_in_decades": 1.6}, {"celsius": 200, "log10_per_second": {"r²SCAN+rVV10": 6.5, "HSE06-D3(BJ)": 6.2, "rev-vdW-DF2": 6.7, "RPBE": null, "ωB97M-V": 5.5}, "spread_in_decades": 1.2}, {"celsius": 300, "log10_per_second": {"r²SCAN+rVV10": 7.7, "HSE06-D3(BJ)": 7.4, "rev-vdW-DF2": 7.9, "RPBE": null, "ωB97M-V": 6.9}, "spread_in_decades": 1.0}, {"celsius": 400, "log10_per_second": {"r²SCAN+rVV10": 8.5, "HSE06-D3(BJ)": 8.3, "rev-vdW-DF2": 8.7, "RPBE": null, "ωB97M-V": 7.9}, "spread_in_decades": 0.8}]}]}, "states": {"about": "All of these are r²SCAN+rVV10's, unless a key names another method. An atom's number is its place in the cell, and a bonded neighbour is any atom within about 1.3 times the sum of the covalent radii, which at a saddle can be a mere contact. Energies count from the surface before the step, with any arriving gas far away. An imaginary wavenumber is from DFT's curvature along a direction that the optimiser's model gave, so its size is a lower limit. Stiff vibrations are the harmonic ones above 1300 cm⁻¹, of the atoms around the reacting bonds alone. A slab's gap and edges are those of the whole thin slab at its k-points, surface states and underside included, so they aren't the material's own. Where a molecule has no bound empty level, its LUMO is a state of its box. The dipole is the whole cell's, and is positive where its positive end is on top.", "in_order": [{"state": "the surface before the step", "is": "a minimum", "lengths_Å": {"O124–H128": 0.97}, "stiff_vibrations_per_cm": [3613], "bonded_neighbours_Å": {"O124": "H128 0.97, Hf116 2.16, Hf100 2.22", "H128": "O124 0.97"}, "bader_charges_e": {"O124": -1.31, "H128": 0.6}, "gap_eV": {"r²SCAN+rVV10": 4.85, "HSE06-D3(BJ)": 5.89}, "band_edges_from_the_vacuum_eV": {"r²SCAN+rVV10": {"highest_filled": -6.57, "lowest_empty": -1.72}, "HSE06-D3(BJ)": {"highest_filled": -7.28, "lowest_empty": -1.39}}, "dipole_e_Å": 0.0}, {"state": "the arriving gas", "is": "a molecule of SiC₆H₁₇N", "lengths_Å": {"Si145–N152": 1.72}, "stiff_vibrations_per_cm": [1375, 1408, 2146, 2210, 2216, 3000, 3030], "bonded_neighbours_Å": {"Si145": "H147 1.48, H148 1.48, H146 1.49, N152 1.72", "N152": "C150 1.47, C153 1.47, Si145 1.72"}, "bader_charges_e": {"Si145": 2.9, "N152": -1.54}, "homo_lumo_gap_eV": {"r²SCAN+rVV10": 4.97, "HSE06-D3(BJ)": 5.33}}, {"state": "the adsorbed complex", "is": "a minimum off the path, the lowest that was found with the gas whole, which may lie at another site", "energy_eV": -0.76, "lengths_Å": {"Si145–N152": 1.71, "H148–Hf115": 2.3, "Si145–Hf115": 3.51}, "stiff_vibrations_per_cm": [1366, 1406, 2067, 2214, 2304, 3010, 3015, 3591], "bonded_neighbours_Å": {"Hf115": "O92 2.01, O109 2.05, O95 2.12, O119 2.16, O125 2.18, O121 2.19, H148 2.30", "Si145": "H146 1.47, H147 1.48, H148 1.51, N152 1.71", "H148": "Si145 1.51, Hf115 2.30", "N152": "C153 1.47, C150 1.48, Si145 1.71"}, "bader_charges_e": {"Hf115": 2.71, "Si145": 2.9, "H148": -0.73, "N152": -1.55, "sum over the atoms from the gas": 0.05}, "gap_eV": {"r²SCAN+rVV10": 4.11, "HSE06-D3(BJ)": 5.05}, "dipole_e_Å": 0.33, "other_bonds_since_the_reactants": "Hf115–H148 formed"}, {"state": "the path's start", "is": "a minimum", "energy_eV": -0.61, "lengths_Å": {"H128–N152": 1.77, "Si145–O124": 2.73, "O124–H128": 1.0, "Si145–N152": 1.8}, "other_bonds_since_the_reactants": "Hf116–H148, Hf117–O133 and O118–Si145 formed, and Hf114–O133 parted"}, {"state": "the saddle", "is": "a saddle", "energy_eV": -0.53, "lengths_Å": {"H128–N152": 1.35, "Si145–O124": 2.59, "O124–H128": 1.17, "Si145–N152": 1.86}, "angles_deg": {"O124–H128–N152": 155, "Si145–N152–H128": 83, "H128–O124–Si145": 56, "N152–Si145–O124": 65}, "imaginary_wavenumber_per_cm": 795, "bonded_neighbours_Å": {"O124": "H128 1.17, Hf100 2.09, Hf116 2.11", "H128": "O124 1.17, N152 1.35", "Si145": "H146 1.49, H147 1.54, H148 1.61, O118 1.74, N152 1.86", "N152": "H128 1.35, C153 1.50, C150 1.51, Si145 1.86"}, "bader_charges_e": {"O124": -1.33, "H128": 0.57, "Si145": 3.01, "N152": -1.38}, "gap_eV": {"r²SCAN+rVV10": 4.53, "HSE06-D3(BJ)": 5.51}, "dipole_e_Å": 0.29, "other_bonds_since_the_reactants": "Hf116–H148, Hf117–O133 and O118–Si145 formed, and Hf114–O133 parted"}, {"state": "the path's end", "is": "a minimum", "energy_eV": -1.31, "lengths_Å": {"H128–N152": 1.02, "Si145–O124": 1.79, "O124–H128": 2.1, "Si145–N152": 2.06}, "bonded_neighbours_Å": {"O124": "Si145 1.79, Hf100 2.12, Hf116 2.17", "H128": "N152 1.02", "Si145": "H146 1.52, H147 1.54, H148 1.64, O124 1.79, O118 1.81, N152 2.06, Hf116 2.76", "N152": "H128 1.02, C153 1.50, C150 1.52, Si145 2.06"}, "bader_charges_e": {"O124": -1.48, "H128": 0.41, "Si145": 3.06, "N152": -1.16}, "gap_eV": {"r²SCAN+rVV10": 4.68, "HSE06-D3(BJ)": 5.53}, "dipole_e_Å": 0.49, "other_bonds_since_the_reactants": "Hf116–H148, Hf117–O133 and O118–Si145 formed, and Hf114–O133 parted"}, {"state": "the surface after the step", "is": "a minimum", "lengths_Å": {"Si145–O124": 1.66}, "stiff_vibrations_per_cm": [1565, 1830, 2175], "bonded_neighbours_Å": {"O124": "Si145 1.66, Hf100 2.17, Hf116 2.27", "Si145": "H146 1.49, H147 1.56, H148 1.77, O124 1.66, O118 1.69, Hf116 2.75"}, "bader_charges_e": {"O124": -1.52, "Si145": 3.06}, "gap_eV": {"r²SCAN+rVV10": 4.71, "HSE06-D3(BJ)": 5.62}, "band_edges_from_the_vacuum_eV": {"r²SCAN+rVV10": {"highest_filled": -6.52, "lowest_empty": -1.81}, "HSE06-D3(BJ)": {"highest_filled": -7.08, "lowest_empty": -1.47}}, "dipole_e_Å": -0.08, "other_bonds_since_the_reactants": "Hf116–H148, Hf117–O133 and O118–Si145 formed, and Hf114–O133 parted"}, {"state": "the leaving gas", "is": "a molecule of C₆H₁₅N", "lengths_Å": {"H128–N152": 1.02}, "stiff_vibrations_per_cm": [1309, 1337, 1346, 1495, 2903, 3013, 3469], "bonded_neighbours_Å": {"H128": "N152 1.02", "N152": "H128 1.02, C150 1.46, C153 1.46"}, "bader_charges_e": {"H128": 0.33, "N152": -1.04}, "homo_lumo_gap_eV": {"r²SCAN+rVV10": 5.03, "HSE06-D3(BJ)": 5.45}}]}, "structures": {"about": "Positions in Å of the reacting groups and the atoms that hold them, with the vacuum along +z. The slab is periodic in its plane, so two bonded atoms may be printed a cell apart. The minima and saddles are r²SCAN+rVV10's.", "the path's start": "Hf100 7.73 5.37 14.53; Hf116 5.05 7.28 15.21; O118 4.08 5.16 15.70; O124 6.74 6.33 16.12; H128 6.75 6.13 17.10; Si145 4.61 5.19 17.38; H146 3.40 4.98 18.22; H147 5.06 3.72 17.20; H148 4.47 6.80 17.13; C149 4.24 7.11 19.84; C150 5.68 6.82 19.43; C151 6.34 8.07 18.85; N152 5.90 5.62 18.56; C153 6.75 4.60 19.22; C154 5.95 3.52 19.95; C155 7.79 4.02 18.27; H156 4.24 7.89 20.60; H157 3.63 7.46 19.01; H158 3.76 6.22 20.27; H159 6.21 6.59 20.36; H160 5.82 8.42 17.95; H161 7.38 7.88 18.58; H162 6.31 8.89 19.57; H163 7.31 5.14 19.99; H164 5.41 2.88 19.24; H165 5.22 3.97 20.63; H166 6.61 2.87 20.53; H167 7.31 3.52 17.43; H168 8.44 4.81 17.89; H169 8.41 3.29 18.80", "the saddle": "Hf100 7.70 5.39 14.57; Hf116 5.08 7.29 15.20; O118 4.05 5.13 15.67; O124 6.68 6.28 16.15; H128 6.61 6.09 17.30; Si145 4.63 5.20 17.32; H146 3.50 4.94 18.25; H147 5.16 3.76 17.16; H148 4.41 6.78 17.13; C149 4.36 6.97 19.96; C150 5.75 6.91 19.34; C151 6.09 8.23 18.66; N152 6.01 5.72 18.46; C153 6.83 4.68 19.16; C154 6.00 3.62 19.88; C155 7.87 4.08 18.23; H156 4.34 7.77 20.71; H157 3.59 7.20 19.22; H158 4.09 6.04 20.46; H159 6.46 6.80 20.17; H160 5.33 8.54 17.95; H161 7.05 8.19 18.14; H162 6.15 9.03 19.41; H163 7.38 5.23 19.93; H164 5.47 2.98 19.17; H165 5.26 4.07 20.54; H166 6.65 2.98 20.48; H167 7.39 3.56 17.40; H168 8.53 4.85 17.84; H169 8.47 3.35 18.78", "the path's end": "Hf100 7.69 5.39 14.56; Hf116 5.05 7.33 15.13; O118 4.12 5.18 15.55; O124 6.45 6.04 16.16; H128 6.92 6.40 18.17; Si145 5.07 5.37 17.07; H146 3.91 5.08 18.01; H147 5.50 3.90 17.06; H148 4.54 6.93 17.04; C149 4.15 6.88 19.93; C150 5.65 6.98 19.65; C151 6.01 8.36 19.13; N152 6.19 5.93 18.71; C153 6.92 4.83 19.44; C154 5.96 3.81 20.03; C155 7.97 4.20 18.53; H156 3.92 7.58 20.74; H157 3.57 7.17 19.06; H158 3.84 5.89 20.24; H159 6.18 6.82 20.60; H160 5.49 8.58 18.20; H161 7.08 8.45 18.95; H162 5.72 9.12 19.85; H163 7.45 5.32 20.26; H164 5.39 3.32 19.24; H165 5.27 4.26 20.73; H166 6.54 3.05 20.56; H167 7.50 3.64 17.72; H168 8.63 4.95 18.10; H169 8.57 3.50 19.12"}, "notes_on_the_results": {"doubts": ["At the path's end what is to leave is still bonded to an overfull atom (Si145–N152). No sound way on from there was found, so a higher saddle may follow.", "This path's product lies 0.6 eV above the lowest that was found in r²SCAN+rVV10, so the rise to it is this path's alone, and the step's may be far lower."]}, "run_times": ["search for the step's paths with the learned potential PET-MAD and D3(BJ) (169 atoms): 10,826 s on 16 vCPUs (AMD EPYC).", "first guesses at the step's saddles with the learned potential PET-MAD and D3(BJ) (169 atoms): 1,041 s on 16 vCPUs (AMD EPYC).", "searches for saddles and their ends with a learned potential, and not DFT, 3 runs (169 atoms): 57 to 270 s each on one shared H100.", "turning groups about their bonds, with no energies: 6 s on 4 vCPUs (Intel Xeon).", "relaxations with a learned potential, and not DFT, 2 runs (147 to 169 atoms): 27 to 60 s each on one shared H100.", "checks of the proposed structures with the learned potential PET-MAD and D3(BJ), 2 runs (169 atoms): 137 to 968 s each on 8 vCPUs (AMD EPYC, Intel Xeon).", "r²SCAN+rVV10 relaxation in our DFT code, with the learned potential PET-MAD choosing the steps, 10 runs (144 to 169 atoms): 83 to 367 s each on 16 vCPUs (AMD EPYC, Intel Xeon).", "r²SCAN+rVV10 single point in our DFT code, with a search for lower electronic states, 13 runs (144 to 169 atoms): 119 to 424 s each on 16 vCPUs (AMD EPYC, Intel Xeon, Intel Xeon 6975P-C).", "r²SCAN+rVV10 relaxation of a molecule in our DFT code, with the learned potential PET-MAD choosing the steps, 3 runs (22 to 25 atoms): 29 to 55 s each on 8 vCPUs (AMD EPYC, Intel Xeon).", "r²SCAN+rVV10 single point of a molecule in our DFT code, with a search for lower electronic states, 3 runs (22 to 25 atoms): 34 to 57 s each on 8 vCPUs (AMD EPYC, Intel Xeon).", "r²SCAN+rVV10 search for saddles and their ends in our DFT code, with the learned potential PET-MAD choosing the steps, 2 runs (169 atoms): 1,853 to 3,346 s each on 16 vCPUs (AMD EPYC, Intel Xeon).", "search for the lowest product with the learned potential PET-MAD and D3(BJ) (169 atoms): 761 s on 16 vCPUs (AMD EPYC).", "rev-vdW-DF2 single point in our DFT code, with a search for lower electronic states, 2 runs (144 to 147 atoms): 75 to 79 s each on 16 vCPUs (AMD EPYC, Intel Xeon).", "RPBE single point in our DFT code, with a search for lower electronic states, 2 runs (144 to 147 atoms): 86 to 157 s each on 16 vCPUs (Intel Xeon).", "HSE06-D3(BJ) single point in our DFT code, with a search for lower electronic states (147 atoms): 642 s on 16 vCPUs (AMD EPYC).", "ωB97M-V single point in our DFT code, with a search for lower electronic states, 2 runs (144 to 147 atoms): 58 to 64 s each on one H100.", "rev-vdW-DF2 single point of a molecule in our DFT code, with a search for lower electronic states, 2 runs (22 to 25 atoms): 30 to 38 s each on 8 vCPUs (AMD EPYC, Intel Xeon).", "RPBE single point of a molecule in our DFT code, with a search for lower electronic states, 2 runs (22 to 25 atoms): 18 to 22 s each on 8 vCPUs (AMD EPYC, Intel Xeon).", "HSE06-D3(BJ) single point of a molecule in our DFT code, with a search for lower electronic states (25 atoms): 13 s on one H200.", "ωB97M-V single point of a molecule in our DFT code, with a search for lower electronic states (25 atoms): 18 s on one H200.", "HSE06-D3(BJ) single point of a molecule in our DFT code, with a search for lower electronic states (22 atoms): 11 s on one H100.", "ωB97M-V single point of a molecule in our DFT code, with a search for lower electronic states (22 atoms): 14 s on one H100.", "HSE06-D3(BJ) single point in our DFT code, with a search for lower electronic states (144 atoms): 21 s on one H100.", "rev-vdW-DF2 single points on 4 structures in our DFT code, with a search for lower electronic states (169 atoms): 734 s on 16 vCPUs (Intel Xeon).", "RPBE single points on 4 structures in our DFT code, with a search for lower electronic states (169 atoms): 313 s on 16 vCPUs (AMD EPYC).", "HSE06-D3(BJ) single points on 4 structures in our DFT code, with a search for lower electronic states (169 atoms): 102 s on one H100.", "ωB97M-V single points on 4 structures in our DFT code, with a search for lower electronic states (169 atoms): 241 s on one H100.", "r²SCAN+rVV10 force constants by finite differences in our DFT code, 5 runs (144 to 169 atoms): 560 to 1,818 s each on 16 vCPUs (AMD EPYC, Intel Xeon).", "r²SCAN+rVV10 force constants by finite differences in our DFT code, 2 runs (22 to 25 atoms): 281 to 403 s each on 8 vCPUs (AMD EPYC, Intel Xeon)."]}